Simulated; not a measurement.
{"formula": "Tm2Mn2O7", "space_group": "Fd-3m", "property": "magnetic ground state among collinear orders", "method": {"name": "r²SCAN+U (U = 1.7 eV on Mn)", "program": "our DFT code", "known_error": "On oxides and halides with a U in our tests, it told rightly whether a magnet has a net moment or is an antiferromagnet in 158 of 184, missed measured ordered moments by 0.3 μB on average, and gave an order to 10 of 11 that really have none. Its competing phases and elements may have used one too. Put on one zero, their energies agreed within 0.13 meV per atom in nine of ten, but about one magnetic run in fifty ended in another state."}, "notes": ["The moments are spins alone, and a site's is that within a sphere whose radius is about 0.4 of its atom's shortest bond.", "A label such as O2 counts that element's sites, in the structure's order.", "Tm is calculated as trivalent, with its 4f electrons held in the core, so their moment and levels are left out. Its PAW file is pslibrary's, regenerated with an added f projector that was set by agreement with VASP.", "Tm's empty 4f level may really lie below the conduction band, and narrow the gap.", "In our tests on oxides, the gap in r²SCAN with a U missed measured ones by 0.5 eV on average, and was about as often too wide as too narrow."], "caution": "Some of these results are doubtful; see the notes after them.", "values": {"magnetic_order_without_4f_moments": "ferromagnetic", "kind_of_order_is_decided_in_this_method": true, "net_moment_without_4f_moments_μB_per_formula_unit": 6.0, "magnetisation_without_4f_moments_T": 0.59, "site_moments_without_4f_moments_μB": {"Mn": 2.69, "O2": -0.03}, "list_of_orders": [{"order": "parallel spins", "energy_meV_per_magnetic_atom": 0}, {"order": "spins opposed in 1/4 of the Mn–Mn pairs at 3.47 Å and half at 6.01 Å", "energy_meV_per_magnetic_atom": 5.3}, {"order": "spins opposed in 1/3 of the Mn–Mn pairs at 3.47 Å and 2/3 at 6.01 Å", "energy_meV_per_magnetic_atom": 7.4}, {"order": "spins opposed in 2/3 of the Mn–Mn pairs at 3.47 Å and 2/3 at 6.01 Å", "energy_meV_per_magnetic_atom": 16.0}]}, "structure": {"origin_choice": 2, "cell": {"a": 9.812}, "sites": [["Tm", "16c", 0, 0, 0], ["Mn", "16d", 0.5, 0.5, 0.5], ["O", "8a", 0.125, 0.125, 0.125], ["O", "48f", 0.4194, 0.125, 0.125]], "relaxed_in": "r²SCAN+U (U = 1.7 eV on Mn)", "starting_structure": "a calculated one from the Materials Project"}, "ground_state": {"method": "r²SCAN+U", "program": "our DFT code", "energy_above_hull_meV_per_atom": 0}, "notes_on_the_results": {"notes": ["By their coarse meshes of k-points, the list's energies can be several meV off.", "This is the lowest state found from six collinear starts. The list's distances and energies, per Mn, are from rougher runs with fewer k-points, on the structure relaxed from parallel spins. With the two compared states relaxed and with the full k-points, the best other state lies 5.0 meV per Mn higher. The list leaves out further states, from +16.1 up."]}}